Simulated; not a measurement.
{"formula": "Ca2Au5Sn", "space_group": "I4mm", "property": "orbital make-up of the electronic states", "method": {"name": "r²SCAN, with Löwdin's projections of the states", "program": "our DFT code", "known_error": "In our tests on 61 crystals, our DFT code and VASP agreed within 0.05 eV on a centre and 1 point on a share nine times in ten, but another choice of orbitals often changes a share by 10 to 60% of itself, and typically moves a centre by 0.1 eV, or by 0.3 for an early metal's d and 0.7 for a metal's p."}, "notes": ["Our DFT code projects the states on free atoms' orbitals, made orthogonal by Löwdin's method, and our own script averages over energy, so counts and shares are approximate.", "A shell's centre is the mean energy of the middle 80% of its filled states, over all its element's atoms, and its marks are the means around their 10% and 90% points. Its count includes its share of the bonds, so a formally empty shell has one too.", "Energies are from the Fermi level, and states are counted down to −12 eV, or −17 for Sn 5s and Sn 5p. A shell may have gaps between its marks, so its centre is a mean and needn't be a level. Weight in a distant band can pull a mark far out, and the centre too.", "Densities of states are of both spins, and are converged to about 5%, except beside narrow peaks and in dips. Those at the Fermi level are averaged over about 0.1 eV, so beside a steep edge they take in its tail.", "The empty d shell of Ca is projected on for the shares, and not for the counts.", "The d shell of Ca is wide enough to take in part of the neighbours' states, so its weight at the Fermi level can be too high.", "These states are calculated without spin–orbit coupling, which would split Au 5d and Sn 5p."], "caution": "Some of these results are doubtful; see the notes after them.", "structure": {"cell": {"a": 6.634, "c": 8.2}, "sites": [["Ca", "4b", 0, 0.5, 0], ["Au", "2a", 0, 0, -0.0027], ["Au", "8c", 0.2141, 0.2141, 0.7458], ["Sn", "2a", 0, 0, 0.3298]], "relaxed_in": "r²SCAN", "starting_structure": "a calculated one from the Alexandria database"}, "values": {"filled_shells": {"Au 5d": {"electrons_per_atom": 9.8, "centre_eV": -4.67, "lower_mark_eV": -5.9, "upper_mark_eV": -3.3}, "Sn 5s": {"electrons_per_atom": 1.7, "centre_eV": -7.45, "lower_mark_eV": -9.3, "upper_mark_eV": -1.7}, "Sn 5p": {"electrons_per_atom": 3.1, "centre_eV": -3.45, "lower_mark_eV": -6.3, "upper_mark_eV": -0.8}}, "states_at_the_fermi_level_per_eV_per_atom": 0.38, "mean_states_per_eV_per_atom_in_ranges_from_the_fermi_level": {"−1.5 to 0 eV": 0.3, "−0.3 to 0 eV": 0.33, "0 to 0.3 eV": 0.43, "0 to 1.5 eV": 0.47}, "shares_at_the_fermi_level_percent": {"Ca 3d": 21, "Sn 5p": 15, "Au 5d": 11, "Sn 5s": 2, "the rest": 51}, "states_at_the_fermi_level_per_eV_per_atom_of_its_element": {"Ca 3d": 0.32, "Au 5d": 0.064, "Sn 5s": 0.066, "Sn 5p": 0.47}}, "ground_state": {"method": "r²SCAN", "program": "our DFT code", "energy_above_hull_meV_per_atom": 120, "magnetic_order": "none"}, "notes_on_the_results": {"notes": ["Within 1.5 eV of the Fermi level the density of states, per eV and atom and averaged over about 0.1 eV, is highest (0.59) at +1.20 eV. Within 1.5 eV of the Fermi level it is lowest (0.22) at −0.65 eV.", "The rest of the states lies in shells that aren't named, such as most elements' outer s, or in no orbital, as between the atoms. At the Fermi level it is so large that the named shells are a poor description. Most metals' empty p shells aren't projected on, so their neighbours' counts and shares take in part of that weight.", "The remaining notes are on the crystal's structure and ground state.", "The crystal's relaxation moved far from the starting structure."]}, "run_times": {"this_property": ["Our DFT code, r²SCAN single point with density of states, 2 runs (8 atoms, 8×8×8 k-mesh, 14×14×14 k-mesh for the density of states): 55 to 58 s each on 16 vCPUs (Intel Xeon).", "Of these, the runs added for the analysis of the shells (methods run: r²SCAN) used 15 vCPU-minutes.", "Of these, the runs added for the analysis of the Fermi level (methods run: r²SCAN) used 15 vCPU-minutes.", "A calculation may also rest on runs that weren't added for it."]}}